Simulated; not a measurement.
{"formula": "Cs8Ni3O8", "space_group": "C2/m", "property": "magnetic ground state among collinear orders", "method": {"name": "r²SCAN+U+rVV10 (U = 2.4 eV on Ni)", "program": "dft", "known_error": "On oxides and halides with a U in our tests, it told rightly whether a magnet has a net moment or is an antiferromagnet in 158 of 184, missed measured ordered moments by 0.3 μB on average, and gave an order to 10 of 11 that really have none. Its competing phases and elements may have used any of our builds. Put on one zero, their energies agreed within 0.13 meV per atom in nine of ten, but about one magnetic run in fifty ended in another state."}, "notes": ["The moments are spins alone, and a site's is that within a sphere whose radius is about 0.4 of its atom's shortest bond.", "A label such as Ni1 counts that element's sites, in the structure's order.", "In our tests on oxides, the gap in r²SCAN with a U missed measured ones by 0.5 eV on average, and was about as often too wide as too narrow."], "caution": "Some of these results are doubtful; see the notes after them.", "values": {"magnetic_order": "antiferromagnetic", "kind_of_order_is_decided_in_this_method": true, "net_moment_μB_per_formula_unit": 0.0, "site_moments_μB": {"Ni1": [1.32, -1.32], "Ni2": [1.7, -1.7], "O1": [0.28, -0.28], "O2": [0.37, -0.37], "O3": [0.39, -0.39], "O4": [0.28, -0.28]}, "list_of_orders": [{"order": "the ground state's order (spins opposed in half of the Ni2–Ni2 pairs at 5.64 Å, half at 5.70 Å and none of the Ni1–Ni2 pairs at 6.15 Å)", "energy_meV_per_magnetic_atom": -1.8}, {"order": "spins opposed in half of the Ni2–Ni2 pairs at 5.64 Å, half at 5.70 Å and all of the Ni1–Ni2 pairs at 6.15 Å", "energy_meV_per_magnetic_atom": -1.3}, {"order": "spins opposed in none of the Ni2–Ni2 pairs at 5.64 Å, all at 5.70 Å and none of the Ni1–Ni2 pairs at 6.15 Å", "energy_meV_per_magnetic_atom": -0.4}, {"order": "spins opposed in all of the Ni2–Ni2 pairs at 5.64 Å, none at 5.70 Å and none of the Ni1–Ni2 pairs at 6.15 Å", "energy_meV_per_magnetic_atom": -0.3}, {"order": "parallel spins", "energy_meV_per_magnetic_atom": 0}]}, "structure": {"cell": {"a": 20.298, "b": 5.989, "c": 8.324, "beta": 105.34}, "sites": [["Cs", "4i", 0.1048, 0, 0.4714], ["Cs", "4i", 0.1687, 0, 0.9662], ["Cs", "4i", 0.3057, 0, 0.7042], ["Cs", "4i", 0.4786, 0, 0.2518], ["Ni", "2a", 0, 0, 0], ["Ni", "4i", 0.3117, 0, 0.2925], ["O", "4i", 0.015, 0, 0.8101], ["O", "4i", 0.2327, 0, 0.3395], ["O", "4i", 0.3259, 0, 0.0955], ["O", "4i", 0.3873, 0, 0.4675]], "relaxed_in": "r²SCAN+U+rVV10 (U = 2.4 eV on Ni)", "starting_structure": "a calculated one from the Alexandria database"}, "ground_state": {"method": "r²SCAN+U+rVV10", "program": "dft", "energy_above_hull_meV_per_atom": 19}, "notes_on_the_results": {"notes": ["By their coarse meshes of k-points, the list's energies can be several meV off.", "Spins are opposed in half of the Ni2–Ni2 pairs at 5.64 Å and in half at 5.70 Å. The spins form (110) layers 1.8 to 2.2 Å apart, three up and three down.", "This is the lowest state found from 12 collinear starts. The list's distances and energies, per Ni, are from rougher runs with fewer k-points, on the structure relaxed from parallel spins. With the full k-points, and relaxed only where that promised a gain, this state lies 1.8 meV per Ni below parallel spins. Relaxing this order promised next to no gain, so its structure is the one to which the parallel start relaxed. The list leaves out further states, from −0.1 up.", "The electrons with a U may settle in several states, and this is the lowest that a search found in this cell."]}}